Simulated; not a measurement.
{"formula": "LaBiSnO6", "space_group": "P-31c", "property": "lattice thermal conductivity", "of": {"temperature_K": 300}, "method": {"name": "the phonons' Boltzmann equation with three-phonon, four-phonon and isotope scattering, and wave-like tunnelling between branches, on forces from r²SCAN", "program": "The DFT code, phono3py 4.13 and FourPhonon 1.3, with our own scripts for the force constants", "known_error": "In our test of r²SCAN near 300 K on 44 crystals that are bonded in three dimensions, it lay typically 13% above single crystals' measured values and 50% above polycrystals', and one in ten was off by a factor of 2."}, "notes": ["The crystal is taken as perfectly ordered, and any mixing of its elements on one kind of site, as in a solid solution, would usually lower the conductivity, and greatly if their masses differ widely.", "The conductivity is a mean over directions, for the perfect lattice as it is at 0 K, whether or not that survives to this temperature.", "The force constants were fitted to the forces in 78 randomly displaced supercells, with Born charges found by perturbation theory with r²SCAN.", "The strongest bonds set the cubic forces' share, which says little of a loosely held atom.", "The carriers' medians are weighted by the heat that each mode carries, and that of the free path needn't be the product of the other two. These medians follow whichever modes still carry the heat, so more scattering can raise them.", "Branches are counted from the lowest at each wavevector.", "The phonons' mesh has 405 wavevectors, and a listed mode's share of the heat is that of all its equivalent wavevectors together. The modes nearest Γ also stand for the longer waves that the mesh misses, so their shares, and those of the lowest frequencies, depend on the mesh.", "Tunnelling between branches is in the conductivity, and is left out of the shares of the heat and of the medians.", "Wavevectors q are in the reciprocal axes of the conventional cell.", "The vibrations are calculated without spin–orbit coupling, which can shift them with such heavy atoms.", "The remaining notes are on the crystal's structure and ground state.", "The gap in r²SCAN is typically 20 to 30% too narrow, by our tests."], "caution": "Some of these results are doubtful; see the notes after them.", "structure": {"cell": {"a": 5.469, "c": 10.428}, "sites": [["La", "2b", 0, 0, 0], ["Bi", "2c", "1/3", "2/3", 0.25], ["Sn", "2d", "2/3", "1/3", 0.25], ["O", "12i", 0.0045, 0.3656, 0.64]], "relaxed_in": "r²SCAN", "starting_structure": "a calculated one from the Alexandria database"}, "values": {"conductivity_W_per_m_K": 6.2, "conductivity_by_axis_W_per_m_K": {"a": 6.8, "b": 6.8, "c": 5.0}, "isotopically_pure_conductivity_W_per_m_K": 6.2, "conductivity_in_100_nm_grains_W_per_m_K": 4.2, "conductivity_by_axis_within_one_100_nm_grain_W_per_m_K": {"a": 4.5, "b": 4.5, "c": 3.6}, "frequency_below_which_heat_is_carried_in_100_nm_grains_cm-1": {"50%": 69, "90%": 245}, "percent_of_heat_by_the_lowest_three_branches_in_100_nm_grains": 49, "lattice_thermal_diffusivity_mm2_per_s": 2.8, "isochoric_heat_capacity_MJ_per_m3_K": 2.19, "heat_carriers": {"median_free_path_nm": 38, "median_speed_km_per_s": 2.4, "median_lifetime_ps": 14, "percent_of_heat_capacity_that_carries_half_the_heat": 1.3}, "frequency_below_which_heat_is_carried_cm-1": {"50%": 53, "90%": 176}, "percent_of_heat_by_frequency_cm-1": {"0 to 50": 43, "50 to 100": 39, "100 to 150": 6, "150 to 200": 3, "200 to 250": 2, "250 to 300": 2, "over 300": 4}, "percent_of_heat_by_branch": {"1": 23, "2": 17, "3": 21, "4": 7, "5": 10, "6": 5, "7 to 54": 18}, "modes_that_carry_the_most_heat": [{"branch": 3, "at": "q = (1/9, 0, 0)", "equivalent_wavevectors": 6, "frequency_cm-1": 45, "speed_km_per_s": 5.6, "lifetime_ps": 40, "percent_of_heat": 8.9}, {"branch": 1, "at": "q = (1/9, 0, 1/5)", "equivalent_wavevectors": 12, "frequency_cm-1": 25, "speed_km_per_s": 2.5, "lifetime_ps": 71, "percent_of_heat": 5.3}, {"branch": 3, "at": "q = (1/9, 0, 1/5)", "equivalent_wavevectors": 12, "frequency_cm-1": 53, "speed_km_per_s": 5.1, "lifetime_ps": 15, "percent_of_heat": 4.6}, {"branch": 2, "at": "q = (1/9, 0, 1/5)", "equivalent_wavevectors": 12, "frequency_cm-1": 27, "speed_km_per_s": 3.0, "lifetime_ps": 32, "percent_of_heat": 3.5}, {"branch": 1, "at": "q = (1/9, 0, 0)", "equivalent_wavevectors": 6, "frequency_cm-1": 18, "speed_km_per_s": 2.2, "lifetime_ps": 78, "percent_of_heat": 2.8}, {"branch": 5, "at": "q = (1/9, 1/9, 0)", "equivalent_wavevectors": 6, "frequency_cm-1": 77, "speed_km_per_s": 5.1, "lifetime_ps": 16, "percent_of_heat": 2.3}, {"branch": 2, "at": "q = (1/9, 0, 0)", "equivalent_wavevectors": 6, "frequency_cm-1": 25, "speed_km_per_s": 3.2, "lifetime_ps": 29, "percent_of_heat": 2.2}, {"branch": 3, "at": "q = (0, 0, 1/5)", "equivalent_wavevectors": 2, "frequency_cm-1": 29, "speed_km_per_s": 4.4, "lifetime_ps": 53, "percent_of_heat": 2.1}], "heat_capacity_weighted_anharmonic_linewidth_percent_of_frequency": 1.3, "cubic_forces_at_classical_thermal_displacements_percent_of_harmonic": 15, "four_phonon_percent_of_heat_carrying_phonons_scattering": 4, "tunnelling_percent_of_conductivity": 5}, "ground_state": {"method": "r²SCAN", "program": "dft", "energy_above_hull_meV_per_atom": 36, "magnetic_order": "none"}, "notes_on_the_results": {"notes": ["The conductivity would be 4% higher without four-phonon scattering, and unchanged in the relaxation-time approximation.", "Our own correction for the longest sound waves, which phono3py's mesh samples poorly, gives 13% of the conductivity.", "The grains' walls are taken to scatter every phonon. The conductivity in grains includes 0.30 W/(m K) of tunnelling, which was calculated again with the walls' scattering added to the modes' widths. The values by axis within one grain include tunnelling.", "Tunnelling isn't calculated again for the mean values without four-phonon scattering and with one isotope of each element, but is held at 0.31 W/(m K).", "By the fitted force constants, the lowest optical mode at Γ is 72 cm⁻¹, moving the atoms mostly perpendicular to c, with 52% of its kinetic energy on Bi, 28% on Sn and 20% on O; and the lowest mode of the waves that double the cell, at M, is 27 cm⁻¹, with 48% of its kinetic energy on La, 29% on Bi and 13% on Sn. Under 40 cm⁻¹ the fit can be off by tens of cm⁻¹, and can hide a weak instability. A mode can be low because its atoms are heavy, so these shares needn't show which atom is held most loosely.", "A separate calculation of its harmonic spectrum, by frozen waves, found no imaginary mode at its own wavevectors."]}, "run_times": {"this_property": ["Drawing of randomly displaced supercells: 2 s on 4 vCPUs (AMD EPYC).", "r²SCAN single point, 60 runs: from 8 s (90 atoms, 2 k-points) to 25 s (90 atoms, 2×2×2 k-mesh) on 16 vCPUs (AMD EPYC), summing to 13 min.", "r²SCAN single point, 22 runs: from 12 s (54 atoms, 3 k-points) to 33 s (72 atoms, 3 k-points) on 4 vCPUs (AMD EPYC), summing to 8.2 min.", "r²SCAN DFPT permittivity and Born charges with their ground state (18 atoms, 75 k-points, further k-points of its own for the field's response): 14 s on 16 vCPUs (AMD EPYC).", "phono3py and FourPhonon, phonon Boltzmann transport with three-phonon scattering and randomly sampled four-phonon processes, after a fit of force constants to given forces (18 atoms, 405 three-phonon q-points): 5.3 min on 16 vCPUs (AMD EPYC).", "Together these used 5.4 vCPU-hours."]}}